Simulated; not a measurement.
{"formula": "SrRh3Cu2", "space_group": "P6/mmm", "property": "electric field gradients and quadrupole couplings", "method": {"name": "r²SCAN", "program": "dft", "known_error": "In our tests on 74 crystals, none a known magnet or with a U, 83 quadrupole couplings lay typically 10% from the measured ones, but small ones can be far off, and in four salts with nearly degenerate d orbitals Fe's Mössbauer splittings were mostly 1.6 to 3 times too large."}, "notes": ["The gradients are for atoms at rest. Vzz is the tensor's principal value of largest size. A coupling is the size of eQVzz/h, for the isotope's tabulated quadrupole moment Q (Stone, IAEA, INDC(NDS)-0833, 2021).", "The gradients are those of the magnetic state, whose order, uneven filling of the orbitals or slight distortion can give a site a gradient or an asymmetry that the structure's symmetry forbids. Where it makes a site's atoms differ, the largest is given. An NQR line leaves out the hyperfine field of that order, which would split it.", "The remaining notes are on the crystal's structure and ground state.", "r²SCAN can give a metal moments that are too large, or that the real one lacks, and can choose the wrong order."], "caution": "Some of these results are doubtful; see the notes after them.", "structure": {"cell": {"a": 5.31, "c": 4.093}, "sites": [["Sr", "1a", 0, 0, 0], ["Rh", "3g", 0.5, 0, 0.5], ["Cu", "2c", "1/3", "2/3", 0]], "relaxed_in": "r²SCAN", "starting_structure": "a calculated one from the Alexandria database"}, "values": {"sites": {"Sr": {"Vzz_1e21_V_per_m2": 1.84, "asymmetry": 0.0, "isotope": "87Sr", "quadrupole_coupling_size_MHz": 13.6, "highest_NQR_line_MHz": 2.26}, "Rh": {"Vzz_1e21_V_per_m2": 1.96, "asymmetry": 0.84}, "Cu": {"Vzz_1e21_V_per_m2": -3.3, "asymmetry": 0.0, "Vzz_axis": "along c", "isotope": "63Cu", "quadrupole_coupling_size_MHz": 17.5, "highest_NQR_line_MHz": 8.77}}}, "ground_state": {"method": "r²SCAN", "program": "dft", "energy_above_hull_meV_per_atom": 31, "magnetic_order": "antiferromagnetic"}, "notes_on_the_results": {"notes": ["By Löwdin's projections, Cu's d orbitals hold 9.68 electrons, and dxy + dx²−y² − (dxz + dyz)/2 − dz² is +0.09, with z along the axis of Vzz. These counts move charge from anions to cations, so they compare only between sites with like neighbours, and to about 0.03 electron. A positive imbalance makes Vzz more positive, but uneven p orbitals, which aren't counted, often outweigh it.", "At Sr and Rh, a coarser mesh of k-points may change the gradient by up to a quarter, or by 0.04 × 10²¹ V/m² where it is small.", "Where the asymmetry is near 1, Vzz's sign and axis say little.", "The remaining notes are on the crystal's structure and ground state.", "The ground state leaves out spin–orbit coupling, which is strong on Rh, and can change or remove the moments, and with them the order and any gap."]}, "run_times": {"this_property": ["r²SCAN single point with electric field gradients, 2 runs (12 atoms, spin-polarised): 21 s (600 k-points) and 26 s (1,152 k-points) on 16 vCPUs (AMD EPYC).", "r²SCAN single point (12 atoms, 600 k-points, spin-polarised): 23 s on 16 vCPUs (AMD EPYC).", "Together these used 19 vCPU-minutes."]}}